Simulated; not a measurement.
{"formula": "La2IrGe3", "space_group": "Pmm2", "property": "electric field gradients and quadrupole couplings", "method": {"name": "r²SCAN", "program": "dft", "known_error": "These runs use's own PAW data, which differ from the ground state's."}, "notes": ["The gradients are for atoms at rest. Vzz is the tensor's principal value of largest size. A coupling is the size of eQVzz/h, for the isotope's tabulated quadrupole moment Q (Stone, IAEA, INDC(NDS)-0833, 2021). A site's number counts its element's sites in the structure's order.", "Spin–orbit coupling is left out, which can move the gradients at and beside Ir. In our tests it moved some heavy elements' by next to nothing, and Bi's in Bi₂Se₃ by over half."], "caution": "Some of these results are doubtful; see the notes after them.", "values": {"sites": {"La1": {"Vzz_1e21_V_per_m2": 5.94, "asymmetry": 0.03, "isotope": "139La", "quadrupole_coupling_size_MHz": 29.6, "highest_NQR_line_MHz": 6.34}, "La2": {"Vzz_1e21_V_per_m2": 3.57, "asymmetry": 0.74, "isotope": "139La", "quadrupole_coupling_size_MHz": 17.8, "highest_NQR_line_MHz": 3.59}, "Ir": {"Vzz_1e21_V_per_m2": 34.2, "asymmetry": 0.26, "Vzz_axis": "along a", "isotope": "191Ir", "quadrupole_coupling_size_MHz": 674, "highest_NQR_line_MHz": 341}, "Ge1": {"Vzz_1e21_V_per_m2": 10.8, "asymmetry": 0.02, "isotope": "73Ge", "quadrupole_coupling_size_MHz": 51.2, "highest_NQR_line_MHz": 8.53}, "Ge2": {"Vzz_1e21_V_per_m2": -10.4, "asymmetry": 0.83, "isotope": "73Ge", "quadrupole_coupling_size_MHz": 49.4, "highest_NQR_line_MHz": 7.75}, "Ge3": {"Vzz_1e21_V_per_m2": 9.37, "asymmetry": 0.84, "isotope": "73Ge", "quadrupole_coupling_size_MHz": 44.4, "highest_NQR_line_MHz": 6.97}}}, "structure": {"cell": {"a": 4.327, "b": 4.385, "c": 7.332}, "sites": [["La", "1a", 0, 0, 0], ["La", "1b", 0, 0.5, 0.484], ["Ir", "1c", 0.5, 0, 0.3071], ["Ge", "1c", 0.5, 0, 0.6409], ["Ge", "1d", 0.5, 0.5, 0.1618], ["Ge", "1d", 0.5, 0.5, 0.819]], "relaxed_in": "r²SCAN", "starting_structure": "a guess, made by putting other elements into a known structure and scaling its cell"}, "ground_state": {"method": "r²SCAN", "program": "dft", "energy_above_hull_meV_per_atom": 44, "magnetic_order": "none"}, "notes_on_the_results": {"notes": ["By Löwdin's projections in the DFT code, Ir's d orbitals hold 8.13 electrons, and dxy + dx²−y² − (dxz + dyz)/2 − dz² is −0.13, with z along the axis of Vzz. These counts move charge from anions to cations, so they compare only between sites with like neighbours, and to about 0.03 electron. A positive imbalance makes Vzz more positive, but uneven p orbitals, which aren't counted, often outweigh it.", "The gradient at Ir is less sure than the known error says.", "At La1, La2, Ge1, Ge2 and Ge3, a coarser mesh of k-points may change the gradient by up to a quarter, or by 0.04 × 10²¹ V/m² where it is small.", "Where the asymmetry is near 1, Vzz's sign and axis say little.", "The remaining notes are on the crystal's structure and ground state.", "The crystal lies 44 meV per atom above another structure of this formula, one built by analogy with a form of La₂RhSi₃, in space group P6/mmm."]}, "run_times": {"this_property": ["r²SCAN single point with electric field gradients (6 atoms, 2,704 k-points): 4.2 min on 4 vCPUs (Intel Xeon).", "r²SCAN single point with electric field gradients on a coarser k-mesh as a check (6 atoms, 1,320 k-points): 49 s on 4 vCPUs (Intel Xeon).", "r²SCAN single point (6 atoms, 640 k-points): 52 s on 4 vCPUs (Intel Xeon).", "Together these used 24 vCPU-minutes."]}}